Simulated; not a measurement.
{"formula": "CsPuSnI6", "space_group": "P312", "property": "magnetic ordering temperature, exchange couplings and magnons", "method": {"name": "r²SCAN+U (U = 1 eV on Pu) fit to collinear orders' energies, with a classical Monte Carlo", "program": "The DFT code and UppASD 6.0.2", "known_error": "Our tests had too few crystals with such spins to give its error."}, "notes": ["These values belong to the calculated collinear order, which may well not be the real one, and another order would have others.", "The couplings are from the energies of collinear orders, with the relaxed crystal held. 10 runs were made, in cells of up to 36 atoms. The k-meshes have 6 to 12 points. The order's distortion, which is averaged out of the structure, is left out of these runs too. It lowers the calculated order, so the model can understate that order's stability and its ordering temperature.", "The remaining notes are on the crystal's structure and ground state.", "r²SCAN+U can choose the wrong magnetic order, or give one to a crystal that really has none."], "caution": "Some of these results are doubtful; see the notes after them.", "values": {"curie_temperature_K": null}, "structure": {"cell": {"a": 8.141, "c": 8.482}, "sites": [["Cs", "1a", 0, 0, 0], ["Pu", "1d", "1/3", "2/3", 0.5], ["Sn", "1f", "2/3", "1/3", 0.5], ["I", "6l", 0.0061, 0.3735, 0.286]], "relaxed_in": "r²SCAN+U (U = 1 eV on Pu)", "starting_structure": "a calculated one from the Alexandria database"}, "ground_state": {"method": "r²SCAN+U", "program": "dft", "energy_above_hull_meV_per_atom": 13, "magnetic_order": "ferromagnetic", "kind_of_order_is_decided_in_this_method": false}, "notes_on_the_results": {"notes": ["Because of the f moments of Pu, none of the figures below is given as a value.", "They are fitted to E = −Σ J e·e over pairs of unit vectors, so a positive J favours parallel spins. There are 2 couplings, out to 8.5 Å, which take in those of longer bonds. The fit misses the energies by 0.00 meV per spin, where those energies span 0.04 meV per spin. The spins are Pu 5.0 μB, by the orders' net moments. Spin–orbit coupling is left out, and the functional describes the f moments of Pu badly, so what follows may be far from the truth.", "No coupling reaches 0.01 meV, so its spins are as good as free, and there are no values.", "The remaining notes are on the crystal's structure and ground state.", "The ground state's moments on plutonium are the spins alone, without the orbital moments that spin–orbit coupling brings. The real moments on plutonium, and their order, may be quite different, or they may vanish.", "The magnetic order is undecided, since the lowest states are too close to rank with confidence. The spins lie 8.1 Å or more apart and hardly couple, so they would be paramagnetic at all but the lowest temperatures.", "The gap depends on the order: in r²SCAN+U and on the same k-points, another state, with opposed spins and no net moment, has a gap that is 0.05 eV wider.", "An order of the f orbitals strains the crystal by up to 0.3% and shifts atoms by up to 0.03 Å, which is averaged out in the structure that is given."]}, "run_times": {"this_property": ["r²SCAN+U single point, 6 runs (18 atoms, 12 k-points, spin-polarised): 3.7 to 7.7 min each on 4 vCPUs (Intel Xeon), summing to 34 min.", "r²SCAN+U single point, 4 runs (36 atoms, spin-polarised): from 3.7 min (9 k-points) to 8.7 min (6 k-points) on 16 vCPUs (Intel Xeon), summing to 22 min.", "Together these used 8.2 vCPU-hours."]}}